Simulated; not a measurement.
{"formula": "TiNi14Zn", "space_group": "P4/mmm", "property": "magnetic moments under pressure", "method": {"name": "r²SCAN, from cells of slightly less and more volume with the shape and atoms relaxed, at 0 K", "program": "dft", "known_error": "In our tests of r²SCAN on three strongly magnetic metals, the net moment's fall with pressure was within 12% of the measured one in two of them, but three times too small in YFe₂, and in 29 crystals whose d ln m/d ln V was 1 or more, another meta-GGA found no magnetic order in half, and typically differed by a factor of two in the rest."}, "notes": ["The remaining notes are on the crystal's structure and ground state.", "r²SCAN can give a metal moments that are too large, or that the real one lacks, and can choose the wrong order."], "caution": "Some of these results are doubtful; see the notes after them.", "values": {"log_moment_slope_with_log_volume": 1.18, "hydrostatic_bulk_modulus_GPa": 206}, "structure": {"cell": {"a": 4.97, "c": 7.052}, "sites": [["Ti", "1a", 0, 0, 0], ["Ni", "1b", 0, 0, 0.5], ["Ni", "1d", 0.5, 0.5, 0.5], ["Ni", "2e", 0, 0.5, 0.5], ["Ni", "2f", 0, 0.5, 0], ["Ni", "8r", 0.2503, 0.2503, 0.2566], ["Zn", "1c", 0.5, 0.5, 0]], "relaxed_in": "r²SCAN", "starting_structure": "a calculated one from the Alexandria database"}, "ground_state": {"method": "r²SCAN", "program": "dft", "energy_above_hull_meV_per_atom": 38, "magnetic_order": "ferromagnetic"}, "notes_on_the_results": {"notes": ["With 2% less and more volume (steps of 0.02 in ln V), and the shape and atoms relaxed, in the same magnetic order, the pressure changes by +4.32 and −3.93 GPa, which is a bulk modulus of 206 GPa. Each 1% of volume changes a by 0.34% and c by 0.32%.", "The integral of the spin density's size, which is 0.64 μB per atom, changes by −2.35% when squeezed and by +2.35% when stretched, so d ln m/d ln V is 1.18. The net moment changes by −0.137 and +0.135 μB per formula unit.", "Its elastic constants didn't settle whether the structure is mechanically stable, and these results are for it with its symmetry kept."]}, "run_times": {"this_property": ["r²SCAN relaxation in a fixed cell, 7 runs (16 atoms, 490 k-points, spin-polarised): from 30 s (3 steps) to 49 s (1 step) on 16 vCPUs (Intel Xeon), summing to 4.9 min."]}}